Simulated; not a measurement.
{"material": "BeAu on Ge(110)", "family": "metallic compounds on silicon and germanium", "design": {"semiconductor": "Ge", "face": "(110)", "contact": "BeAu"}, "name": "BeAu on Ge(110)", "semiconductor": "Ge", "semiconductor_face": "(110)", "contact": "BeAu", "contact_structure": "relaxed from COD 1510595", "contact_space_group": "P2_13", "spin": "none, so any magnetic order is left out", "terminating_element": null, "segregated_element": null, "method": "Periodic cells of alternating semiconductor and contact, each with two interfaces and its own orientation of the contact, which takes the strain. The learned potential PET-MAD chose each cell's endings and arrangement. Our DFT code then relaxed all but the semiconductor's middle in r²SCAN (PAW, 480 eV). A barrier joins r²SCAN's Fermi level to the bulk's HSE06 band edges through the electrostatic potential in that middle, with spin–orbit coupling in the valence edge. It and the interface energy are means of the cell's two interfaces. The interface energy is against the bulk semiconductor and the strained contact, whose strain energy is the learned potential's, at the chemical potentials given, which are in the middle of any range that is left free, and against the pure element for any added atoms. That with no reservoir has each cell at the potentials that favour it least, of those that the two crystals allow. A relaxation has settled once its forces are under 0.12 eV/Å and the next step promises under 0.03 eV, or once they are under 0.35 eV/Å and two steps have gained under 0.03 eV.", "check_against_measurements": {"summary": "This method failed its comparison with measurements on such contacts. Against published barriers of 12 compound contacts on Si and Ge, half of them sputtered nitrides and most with one reading, it was 0.30 eV off (root mean square). The difference between two contacts was 0.36 eV off, which is worse than the 0.26 eV of predicting none, and had the right sign in only 7 of 18 pairs that differ by 0.2 eV or more. Three of the nitrides, including the worst miss, had an amorphous layer at the interface, which the calculation lacks, but it fails without them too. SiGe and interface energies are unchecked. So these values are this method's, and aren't known to be a real contact's.", "properties": {}}, "known_limit": "In the comparison with measurements, six of the seven contacts on Ge whose electron barriers were calculated under 0.35 eV measure 0.49 to 0.60 eV. So a low calculated electron barrier on Ge, or a high one for holes, is probably not a real contact's.", "notes": ["every interface is clean and at 0 K; the search lets the outer 3 to 4 Å of each crystal mix, which for a reactive metal can take up most or all of the contact, as that may be only 11 Å thick", "the search is short and can miss the lowest arrangement, and the barriers have no image lowering or band bending", "the k-mesh is shifted to leave out the zone's centre, so states at a band's very edge aren't sampled; a negative barrier means that the Fermi level lies in the band, and its size is rough", "VASP supplied the band edges' small steps from the k-mesh to the true extrema, and the spin–orbit shift"], "caution": "Some of these results are doubtful; see the notes after them.", "electron_barrier_eV": 0.66, "hole_barrier_eV": -0.01, "hse06_band_gap_eV": 0.65, "interface_energy_J_per_m2": 0.85, "interface_energy_with_no_reservoir_J_per_m2": 0.93, "values_are": "means over the cells", "cells_without_a_result": 0, "barrier_standard_error_eV": 0.1, "barrier_standard_error_is": "from the 0.14 eV by which such a contact's cells usually scatter", "chemical_potentials_against_the_elements_eV": {"Ge": 0.0, "Be": -0.13, "Au": -0.13}, "cells": [{"contact_face": "(110)", "contact_strains_percent": [-1.1, -1.1], "area_angstrom2": 91.1, "formula": "Au48Be41Ge104", "electron_barrier_eV": 0.64, "hole_barrier_eV": 0.01, "interface_energy_J_per_m2": 0.9, "k_mesh": [4, 2, 1], "largest_force_eV_per_angstrom": 0.049, "relaxation_settled": true, "thickest_mixed_layer_angstrom": 0.0, "contact_atoms": 89, "contact_atoms_over_3.6_angstrom_from_the_semiconductors": 66, "structure_from_the_learned_potential": {"lattice_angstrom": [[8.027, 0.0, 0.0], [0.0, 11.351, 0.0], [-1.174, -1.016, 39.652]], "species": ["Be", "Be", "Be", "Be", "Be", "Be", "Be", "Be", "Au", "Au", "Au", "Be", "Au", "Au", "Au", "Au", "Au", "Au", "Au", "Be", "Be", "Au", "Au", "Ge", "Ge", "Ge", "Ge", "Ge", "Ge", "Ge", "Ge", "Ge", "Ge", "Ge", "Ge", "Ge", "Ge", "Ge", "Ge", "Ge", "Ge", "Ge", "Ge", "Ge", "Ge", "Ge", "Ge", "Ge", "Ge", "Ge", "Ge", "Ge", "Ge", "Ge", "Ge", "Ge", "Ge", "Ge", "Ge", "Ge", "Ge", "Ge", "Ge", "Ge", "Ge", "Ge", "Ge", "Ge", "Ge", "Ge", "Ge", "Ge", "Ge", "Ge", "Ge", "Ge", "Ge", "Ge", "Ge", "Ge", "Ge", "Ge", "Ge", "Ge", "Ge", "Ge", "Ge", "Ge", "Ge", "Ge", "Ge", "Ge", "Ge", "Ge", "Ge", "Ge", "Ge", "Ge", "Ge", "Ge", "Ge", "Ge", "Ge", "Ge", "Ge", "Ge", "Ge", "Ge", "Ge", "Ge", "Ge", "Ge", "Ge", "Ge", "Ge", "Ge", "Ge", "Ge", "Ge", "Ge", "Ge", "Ge", "Ge", "Ge", "Ge", "Ge", "Ge", "Au", "Au", "Au", "Be", "Be", "Be", "Au", "Au", "Au", "Au", "Au", "Au", "Au", "Au", "Au", "Be", "Be", "Be", "Be", "Be", "Be", "Be", "Be", "Be", "Be", "Be", "Be", "Au", "Au", "Au", "Au", "Au", "Au", "Au", "Au", "Au", "Au", "Au", "Au", "Be", "Be", "Be", "Be", "Be", "Be", "Be", "Be", "Be", "Be", "Be", "Be", "Au", "Au", "Au", "Au", "Au", "Au", "Au", "Au", "Au", "Au", "Au", "Au", "Be", "Be", "Be"], "cartesian_positions_angstrom": [[0.572, 4.128, -16.673], [5.978, 7.891, -16.604], [3.231, 0.338, -16.55], [3.308, 3.127, -16.405], [0.562, 6.936, -16.296], [5.976, 10.783, -16.232], [5.944, 4.002, -15.732], [3.212, 7.744, -15.699], [2.385, 5.385, -15.708], [5.102, 1.591, -15.67], [7.76, 9.285, -15.602], [0.566, 0.237, -15.581], [7.79, 2.537, -15.091], [2.409, 10.026, -15.004], [5.027, 6.259, -15.001], [5.094, 9.054, -14.639], [7.71, 5.289, -14.544], [2.354, 1.486, -14.414], [4.108, 3.769, -14.244], [6.951, 7.516, -14.105], [4.266, 11.376, -14.1], [1.424, 7.435, -14.052], [6.76, 0.25, -13.783], [8.026, 4.196, -12.274], [2.011, 2.717, -12.194], [6.159, 2.528, -12.161], [4.066, 10.051, -12.152], [6.062, 8.494, -12.088], [1.932, 8.786, -12.058], [7.89, 10.158, -11.992], [4.104, 3.971, -11.774], [8.023, 5.613, -10.186], [1.959, 7.137, -10.169], [6.033, 7.066, -10.092], [2.002, 1.406, -10.074], [3.996, 5.711, -10.07], [4.042, 11.375, -10.044], [6.048, 1.423, -9.954], [8.021, 11.367, -9.899], [2.018, 8.462, -8.059], [0.012, 4.292, -8.075], [6.022, 8.483, -8.055], [2.008, 2.835, -8.056], [4.011, 9.922, -8.048], [3.992, 4.296, -8.038], [6.013, 2.89, -8.007], [0.018, 9.884, -7.983], [6.02, 7.095, -6.02], [6.02, 1.419, -6.02], [2.007, 7.095, -6.02], [2.007, 1.419, -6.02], [0.0, 0.0, -6.02], [0.0, 5.676, -6.02], [4.013, 0.0, -6.02], [4.013, 5.676, -6.02], [0.0, 9.932, -4.013], [0.0, 4.257, -4.013], [4.013, 9.932, -4.013], [4.013, 4.257, -4.013], [2.007, 2.838, -4.013], [2.007, 8.514, -4.013], [6.02, 2.838, -4.013], [6.02, 8.514, -4.013], [2.007, 1.419, -2.007], [2.007, 7.095, -2.007], [6.02, 1.419, -2.007], [6.02, 7.095, -2.007], [4.013, 5.676, -2.007], [4.013, 0.0, -2.007], [0.0, 5.676, -2.007], [0.0, 0.0, -2.007], [4.013, 4.257, 0.0], [4.013, 9.932, 0.0], [0.0, 4.257, 0.0], [0.0, 9.932, 0.0], [6.02, 8.514, 0.0], [6.02, 2.838, 0.0], [2.007, 8.514, 0.0], [2.007, 2.838, 0.0], [6.02, 7.095, 2.007], [6.02, 1.419, 2.007], [2.007, 7.095, 2.007], [2.007, 1.419, 2.007], [0.0, 0.0, 2.007], [0.0, 5.676, 2.007], [4.013, 0.0, 2.007], [4.013, 5.676, 2.007], [0.0, 9.932, 4.013], [0.0, 4.257, 4.013], [4.013, 9.932, 4.013], [4.013, 4.257, 4.013], [2.007, 2.838, 4.013], [2.007, 8.514, 4.013], [6.02, 2.838, 4.013], [6.02, 8.514, 4.013], [2.007, 1.419, 6.02], [2.007, 7.095, 6.02], [6.02, 1.419, 6.02], [6.02, 7.095, 6.02], [4.013, 5.676, 6.02], [4.013, 0.0, 6.02], [0.0, 5.676, 6.02], [0.0, 0.0, 6.02], [6.0, 2.882, 7.971], [8.028, 9.927, 8.032], [3.996, 4.277, 8.016], [4.008, 9.908, 8.043], [2.012, 2.827, 8.046], [0.007, 4.271, 8.057], [6.029, 8.486, 8.063], [1.996, 8.488, 8.073], [5.97, 1.472, 9.952], [7.988, 0.07, 9.978], [4.015, 11.312, 10.069], [3.993, 5.666, 10.04], [2.017, 1.399, 10.074], [6.034, 7.052, 10.084], [0.029, 5.644, 10.12], [1.995, 7.11, 10.133], [5.995, 2.868, 11.977], [4.019, 9.84, 12.099], [3.991, 4.355, 12.13], [6.161, 8.436, 12.136], [0.039, 4.18, 12.133], [2.092, 2.737, 12.147], [7.611, 10.42, 12.171], [2.292, 8.049, 12.45], [6.258, 0.906, 13.423], [3.838, 6.282, 13.819], [1.355, 10.077, 13.848], [2.116, 1.123, 14.022], [4.744, 8.6, 14.129], [7.453, 4.889, 14.229], [6.618, 7.168, 14.376], [3.965, 10.93, 14.481], [1.252, 3.345, 14.662], [4.048, 2.409, 14.892], [1.227, 6.238, 14.919], [6.647, 9.984, 15.098], [0.278, 0.884, 15.573], [5.582, 4.68, 15.542], [2.921, 8.426, 15.639], [0.427, 8.401, 15.632], [3.134, 4.642, 15.621], [5.788, 0.896, 15.742], [7.332, 3.109, 16.151], [4.727, 6.889, 16.184], [2.09, 10.665, 16.207], [7.418, 5.965, 16.494], [2.142, 2.142, 16.556], [4.753, 9.709, 16.596], [2.13, 6.74, 17.241], [4.823, 2.968, 17.154], [7.502, 10.523, 17.323], [1.277, 4.427, 17.291], [3.949, 0.574, 17.267], [6.614, 8.149, 17.261], [3.963, 5.213, 17.895], [6.647, 1.445, 17.906], [1.28, 8.989, 17.938], [6.64, 4.27, 18.305], [1.299, 0.469, 18.324], [3.969, 8.043, 18.346], [0.26, 6.526, 18.933], [2.962, 2.72, 18.903], [5.64, 10.291, 18.961], [5.81, 6.503, 18.96], [0.473, 2.726, 18.973], [3.138, 10.28, 19.013], [4.792, 1.178, 19.595], [7.463, 8.758, 19.637], [2.101, 4.974, 19.594], [4.805, 4.04, 19.959], [7.482, 0.249, 19.978], [2.127, 7.828, 19.989], [7.469, 4.848, 20.591], [2.127, 1.053, 20.618], [4.802, 8.623, 20.625], [6.658, 2.492, 20.635], [1.288, 10.065, 20.68], [3.958, 6.267, 20.649], [1.296, 3.316, 21.244], [3.972, 10.87, 21.277], [6.63, 7.1, 21.287], [3.988, 2.36, 21.636], [6.642, 9.952, 21.708], [1.274, 6.175, 21.658], [5.609, 4.626, 22.324], [0.303, 0.834, 22.346], [2.952, 8.406, 22.316], [3.101, 4.602, 22.346], [5.822, 0.83, 22.36], [0.43, 8.381, 22.405]]}, "structure_relaxed_in_r2scan": {"lattice_angstrom": [[8.027, 0.0, 0.0], [0.0, 11.351, 0.0], [-1.182, -1.023, 39.541]], "species": ["Be", "Be", "Be", "Be", "Be", "Be", "Be", "Be", "Au", "Au", "Au", "Be", "Au", "Au", "Au", "Au", "Au", "Au", "Au", "Be", "Be", "Au", "Au", "Ge", "Ge", "Ge", "Ge", "Ge", "Ge", "Ge", "Ge", "Ge", "Ge", "Ge", "Ge", "Ge", "Ge", "Ge", "Ge", "Ge", "Ge", "Ge", "Ge", "Ge", "Ge", "Ge", "Ge", "Ge", "Ge", "Ge", "Ge", "Ge", "Ge", "Ge", "Ge", "Ge", "Ge", "Ge", "Ge", "Ge", "Ge", "Ge", "Ge", "Ge", "Ge", "Ge", "Ge", "Ge", "Ge", "Ge", "Ge", "Ge", "Ge", "Ge", "Ge", "Ge", "Ge", "Ge", "Ge", "Ge", "Ge", "Ge", "Ge", "Ge", "Ge", "Ge", "Ge", "Ge", "Ge", "Ge", "Ge", "Ge", "Ge", "Ge", "Ge", "Ge", "Ge", "Ge", "Ge", "Ge", "Ge", "Ge", "Ge", "Ge", "Ge", "Ge", "Ge", "Ge", "Ge", "Ge", "Ge", "Ge", "Ge", "Ge", "Ge", "Ge", "Ge", "Ge", "Ge", "Ge", "Ge", "Ge", "Ge", "Ge", "Ge", "Ge", "Ge", "Au", "Au", "Au", "Be", "Be", "Be", "Au", "Au", "Au", "Au", "Au", "Au", "Au", "Au", "Au", "Be", "Be", "Be", "Be", "Be", "Be", "Be", "Be", "Be", "Be", "Be", "Be", "Au", "Au", "Au", "Au", "Au", "Au", "Au", "Au", "Au", "Au", "Au", "Au", "Be", "Be", "Be", "Be", "Be", "Be", "Be", "Be", "Be", "Be", "Be", "Be", "Au", "Au", "Au", "Au", "Au", "Au", "Au", "Au", "Au", "Au", "Au", "Au", "Be", "Be", "Be"], "cartesian_positions_angstrom": [[0.598, 4.147, -16.659], [5.973, 7.887, -16.573], [3.22, 0.359, -16.527], [3.299, 3.143, -16.373], [0.552, 6.949, -16.263], [6.003, 10.806, -16.192], [5.944, 4.042, -15.668], [3.244, 7.751, -15.665], [2.403, 5.385, -15.677], [5.099, 1.6, -15.65], [7.778, 9.283, -15.54], [0.557, 0.252, -15.58], [7.794, 2.556, -15.055], [2.432, 10.015, -14.964], [5.042, 6.259, -14.922], [5.129, 9.065, -14.6], [7.758, 5.283, -14.537], [2.346, 1.474, -14.418], [4.127, 3.75, -14.204], [6.968, 7.493, -14.125], [4.277, 11.39, -14.103], [1.464, 7.426, -14.034], [6.74, 0.25, -13.757], [8.011, 4.189, -12.258], [1.982, 2.697, -12.214], [6.18, 2.485, -12.15], [4.074, 10.048, -12.137], [6.061, 8.486, -12.079], [1.94, 8.8, -12.058], [7.888, 10.162, -11.996], [4.098, 3.91, -11.74], [8.013, 5.606, -10.173], [1.945, 7.129, -10.173], [6.03, 7.052, -10.084], [1.997, 1.414, -10.068], [3.993, 5.7, -10.074], [4.033, 11.382, -10.026], [6.024, 1.432, -9.926], [8.002, 11.374, -9.905], [2.011, 8.462, -8.065], [0.016, 4.283, -8.071], [6.018, 8.486, -8.055], [2.007, 2.837, -8.05], [4.005, 9.91, -8.051], [3.983, 4.292, -8.033], [6.007, 2.904, -7.994], [0.012, 9.886, -7.986], [6.02, 7.095, -6.02], [6.02, 1.419, -6.02], [2.007, 7.095, -6.02], [2.007, 1.419, -6.02], [0.0, 0.0, -6.02], [0.0, 5.676, -6.02], [4.013, 0.0, -6.02], [4.013, 5.676, -6.02], [0.0, 9.932, -4.013], [0.0, 4.257, -4.013], [4.013, 9.932, -4.013], [4.013, 4.257, -4.013], [2.007, 2.838, -4.013], [2.007, 8.514, -4.013], [6.02, 2.838, -4.013], [6.02, 8.514, -4.013], [2.007, 1.419, -2.007], [2.007, 7.095, -2.007], [6.02, 1.419, -2.007], [6.02, 7.095, -2.007], [4.013, 5.676, -2.007], [4.013, 0.0, -2.007], [0.0, 5.676, -2.007], [0.0, 0.0, -2.007], [4.013, 4.257, 0.0], [4.013, 9.932, 0.0], [0.0, 4.257, 0.0], [0.0, 9.932, 0.0], [6.02, 8.514, 0.0], [6.02, 2.838, 0.0], [2.007, 8.514, 0.0], [2.007, 2.838, 0.0], [6.02, 7.095, 2.007], [6.02, 1.419, 2.007], [2.007, 7.095, 2.007], [2.007, 1.419, 2.007], [0.0, 0.0, 2.007], [0.0, 5.676, 2.007], [4.013, 0.0, 2.007], [4.013, 5.676, 2.007], [0.0, 9.932, 4.013], [0.0, 4.257, 4.013], [4.013, 9.932, 4.013], [4.013, 4.257, 4.013], [2.007, 2.838, 4.013], [2.007, 8.514, 4.013], [6.02, 2.838, 4.013], [6.02, 8.514, 4.013], [2.007, 1.419, 6.02], [2.007, 7.095, 6.02], [6.02, 1.419, 6.02], [6.02, 7.095, 6.02], [4.013, 5.676, 6.02], [4.013, 0.0, 6.02], [0.0, 5.676, 6.02], [0.0, 0.0, 6.02], [6.004, 2.873, 7.979], [8.032, 9.934, 8.037], [4.003, 4.276, 8.016], [4.02, 9.913, 8.044], [2.023, 2.823, 8.06], [0.012, 4.254, 8.055], [6.036, 8.494, 8.066], [2.005, 8.505, 8.067], [5.983, 1.477, 9.967], [8.007, 0.074, 9.995], [4.049, 11.294, 10.083], [4.003, 5.67, 10.038], [2.051, 1.381, 10.09], [6.044, 7.043, 10.076], [0.039, 5.638, 10.112], [1.996, 7.107, 10.112], [6.008, 2.875, 11.986], [4.055, 9.818, 12.115], [4.013, 4.373, 12.124], [6.184, 8.41, 12.148], [0.051, 4.177, 12.129], [2.113, 2.767, 12.154], [7.611, 10.405, 12.182], [2.279, 8.07, 12.433], [6.22, 0.908, 13.444], [3.854, 6.285, 13.818], [1.342, 10.07, 13.867], [2.112, 1.112, 14.067], [4.769, 8.59, 14.192], [7.474, 4.894, 14.231], [6.631, 7.163, 14.377], [3.955, 10.902, 14.493], [1.286, 3.332, 14.652], [4.039, 2.399, 14.876], [1.222, 6.246, 14.889], [6.638, 9.982, 15.07], [0.266, 0.894, 15.577], [5.601, 4.649, 15.513], [2.918, 8.424, 15.631], [0.411, 8.408, 15.655], [3.146, 4.698, 15.629], [5.761, 0.915, 15.748], [7.346, 3.142, 16.172], [4.716, 6.878, 16.198], [2.073, 10.66, 16.215], [7.405, 5.969, 16.475], [2.118, 2.146, 16.601], [4.751, 9.697, 16.606], [2.15, 6.725, 17.238], [4.822, 2.971, 17.169], [7.492, 10.505, 17.345], [1.257, 4.414, 17.25], [3.915, 0.555, 17.235], [6.584, 8.138, 17.229], [3.963, 5.218, 17.882], [6.62, 1.454, 17.873], [1.278, 8.994, 17.91], [6.631, 4.275, 18.333], [1.279, 0.462, 18.337], [3.957, 8.043, 18.364], [0.263, 6.533, 18.878], [2.964, 2.728, 18.874], [5.637, 10.293, 18.93], [5.802, 6.499, 18.908], [0.451, 2.717, 18.931], [3.122, 10.273, 18.986], [4.78, 1.203, 19.546], [7.451, 8.78, 19.581], [2.086, 5.005, 19.541], [4.791, 4.037, 19.939], [7.454, 0.254, 19.936], [2.115, 7.833, 19.962], [7.469, 4.853, 20.576], [2.132, 1.06, 20.575], [4.811, 8.631, 20.596], [6.645, 2.473, 20.597], [1.277, 10.046, 20.648], [3.946, 6.263, 20.624], [1.293, 3.34, 21.166], [3.964, 10.887, 21.202], [6.625, 7.111, 21.206], [3.994, 2.358, 21.617], [6.644, 9.94, 21.678], [1.268, 6.185, 21.619], [5.612, 4.64, 22.279], [0.304, 0.85, 22.274], [2.981, 8.422, 22.278], [3.101, 4.58, 22.26], [5.825, 0.807, 22.293], [0.438, 8.369, 22.325]]}}, {"contact_face": "(110)", "contact_strains_percent": [4.9, 4.9], "area_angstrom2": 68.3, "formula": "Au32Be28Ge79", "electron_barrier_eV": 0.68, "hole_barrier_eV": -0.03, "interface_energy_J_per_m2": 0.8, "k_mesh": [4, 4, 1], "largest_force_eV_per_angstrom": 0.086, "relaxation_settled": true, "thickest_mixed_layer_angstrom": 0.0, "contact_atoms": 60, "contact_atoms_over_3.6_angstrom_from_the_semiconductors": 39, "structure_from_the_learned_potential": {"lattice_angstrom": [[4.013, 5.676, 0.0], [-8.027, 5.676, 0.0], [2.977, -0.464, 39.012]], "species": ["Au", "Be", "Be", "Au", "Be", "Be", "Be", "Be", "Be", "Au", "Au", "Be", "Au", "Au", "Au", "Au", "Be", "Be", "Au", "Au", "Ge", "Ge", "Ge", "Ge", "Ge", "Ge", "Ge", "Ge", "Ge", "Ge", "Ge", "Ge", "Ge", "Ge", "Ge", "Ge", "Ge", "Ge", "Ge", "Ge", "Ge", "Ge", "Ge", "Ge", "Ge", "Ge", "Ge", "Ge", "Ge", "Ge", "Ge", "Ge", "Ge", "Ge", "Ge", "Ge", "Ge", "Ge", "Ge", "Ge", "Ge", "Ge", "Ge", "Ge", "Ge", "Ge", "Ge", "Ge", "Ge", "Ge", "Ge", "Ge", "Ge", "Ge", "Ge", "Ge", "Ge", "Ge", "Ge", "Ge", "Ge", "Ge", "Ge", "Ge", "Ge", "Ge", "Ge", "Ge", "Ge", "Ge", "Ge", "Ge", "Ge", "Ge", "Ge", "Ge", "Ge", "Ge", "Ge", "Au", "Be", "Au", "Be", "Au", "Au", "Au", "Au", "Au", "Au", "Be", "Be", "Be", "Be", "Be", "Be", "Be", "Be", "Au", "Au", "Au", "Au", "Au", "Au", "Be", "Be", "Au", "Au", "Be", "Be", "Be", "Be", "Au", "Au", "Be", "Be", "Au", "Au", "Au", "Au"], "cartesian_positions_angstrom": [[-5.359, 8.188, -17.448], [0.169, 1.507, -17.39], [-3.861, 4.402, -17.338], [-1.375, 5.35, -17.273], [0.947, 4.647, -16.72], [-2.93, 7.344, -16.724], [-3.96, 10.083, -16.434], [-0.042, 7.261, -16.336], [-5.753, 6.264, -15.771], [-1.576, 9.292, -15.755], [2.389, 6.531, -15.748], [-1.652, 3.42, -15.556], [0.698, 2.611, -15.286], [-3.201, 5.366, -15.006], [-4.177, 8.113, -14.872], [-0.18, 5.314, -14.606], [2.231, 4.428, -14.649], [-1.794, 7.266, -14.31], [-3.589, 11.072, -14.237], [0.53, 8.147, -14.191], [-5.366, 6.232, -13.368], [0.035, 4.242, -12.311], [-2.066, 2.958, -12.164], [-1.968, 8.358, -12.188], [-5.956, 8.384, -12.047], [-3.957, 9.854, -12.062], [-4.172, 4.407, -11.993], [0.028, 5.613, -10.168], [1.974, 7.132, -10.15], [-1.964, 7.066, -10.089], [3.987, 5.688, -10.079], [-6.04, 7.102, -9.938], [-4.014, 5.716, -9.93], [-1.999, 2.811, -8.065], [-0.006, 4.281, -8.068], [-1.997, 8.489, -8.06], [-4.006, 9.948, -8.049], [1.997, 2.874, -7.986], [-4.003, 4.234, -8.0], [-2.007, 7.095, -6.02], [-6.02, 7.095, -6.02], [2.007, 7.095, -6.02], [-4.013, 5.676, -6.02], [-8.027, 5.676, -6.02], [0.0, 5.676, -6.02], [-4.013, 4.257, -4.013], [-4.013, 9.932, -4.013], [0.0, 4.257, -4.013], [-2.007, 8.514, -4.013], [-6.02, 8.514, -4.013], [-2.007, 2.838, -4.013], [-2.007, 7.095, -2.007], [-6.02, 7.095, -2.007], [2.007, 7.095, -2.007], [-4.013, 5.676, -2.007], [-8.027, 5.676, -2.007], [0.0, 5.676, -2.007], [-4.013, 4.257, 0.0], [-4.013, 9.932, 0.0], [0.0, 4.257, 0.0], [-2.007, 8.514, 0.0], [-6.02, 8.514, 0.0], [-2.007, 2.838, 0.0], [-2.007, 7.095, 2.007], [-6.02, 7.095, 2.007], [2.007, 7.095, 2.007], [-4.013, 5.676, 2.007], [-8.027, 5.676, 2.007], [0.0, 5.676, 2.007], [-4.013, 4.257, 4.013], [-4.013, 9.932, 4.013], [0.0, 4.257, 4.013], [-2.007, 8.514, 4.013], [-6.02, 8.514, 4.013], [-2.007, 2.838, 4.013], [-2.007, 7.095, 6.02], [-6.02, 7.095, 6.02], [2.007, 7.095, 6.02], [-4.013, 5.676, 6.02], [-8.027, 5.676, 6.02], [0.0, 5.676, 6.02], [-0.01, 4.251, 8.021], [-4.02, 4.261, 8.038], [2.009, 2.856, 8.02], [-2.014, 2.82, 8.039], [-4.0, 9.952, 8.058], [-2.007, 8.501, 8.048], [-4.042, 5.745, 10.015], [2.0, 7.038, 10.03], [0.003, 5.619, 10.06], [-6.043, 7.182, 10.074], [-1.981, 7.078, 10.069], [-7.993, 5.676, 10.101], [-4.028, 4.294, 12.019], [-2.043, 2.79, 12.024], [-0.069, 4.248, 12.132], [-4.004, 10.007, 12.191], [-6.012, 8.536, 12.186], [-2.015, 8.433, 12.154], [-4.815, 6.635, 13.331], [-0.595, 8.289, 14.067], [-0.742, 5.83, 13.954], [3.414, 5.642, 14.13], [-2.237, 1.788, 14.32], [-6.527, 4.634, 14.522], [0.721, 1.96, 14.705], [-3.384, 4.651, 14.683], [-2.563, 7.53, 15.312], [1.618, 4.695, 15.33], [-0.845, 3.724, 15.296], [-4.834, 6.395, 15.631], [-4.247, 9.459, 15.91], [0.006, 6.78, 16.025], [-5.179, 3.781, 16.308], [-1.08, 1.05, 16.316], [-2.583, 5.653, 16.911], [1.393, 2.851, 16.928], [-2.679, 3.022, 16.911], [-6.72, 5.892, 17.06], [-0.304, 4.82, 17.497], [-4.334, 7.673, 17.55], [2.726, 4.857, 17.996], [-1.3, 7.656, 17.966], [1.114, 6.73, 18.432], [-2.897, 9.517, 18.504], [-0.411, 2.028, 18.469], [-4.409, 4.808, 18.443], [-6.086, 6.895, 19.164], [-2.054, 3.984, 19.099], [0.918, 3.97, 19.518], [-3.103, 6.744, 19.464], [-4.694, 8.75, 20.176], [-0.64, 5.874, 20.161], [3.392, 5.741, 20.188], [-0.565, 8.574, 20.125], [-2.293, 1.995, 20.632], [-6.325, 4.871, 20.645], [0.697, 2.081, 21.123], [-3.273, 4.87, 21.079]]}, "structure_relaxed_in_r2scan": {"lattice_angstrom": [[4.013, 5.676, 0.0], [-8.027, 5.676, 0.0], [3.014, -0.571, 38.871]], "species": ["Au", "Be", "Be", "Au", "Be", "Be", "Be", "Be", "Be", "Au", "Au", "Be", "Au", "Au", "Au", "Au", "Be", "Be", "Au", "Au", "Ge", "Ge", "Ge", "Ge", "Ge", "Ge", "Ge", "Ge", "Ge", "Ge", "Ge", "Ge", "Ge", "Ge", "Ge", "Ge", "Ge", "Ge", "Ge", "Ge", "Ge", "Ge", "Ge", "Ge", "Ge", "Ge", "Ge", "Ge", "Ge", "Ge", "Ge", "Ge", "Ge", "Ge", "Ge", "Ge", "Ge", "Ge", "Ge", "Ge", "Ge", "Ge", "Ge", "Ge", "Ge", "Ge", "Ge", "Ge", "Ge", "Ge", "Ge", "Ge", "Ge", "Ge", "Ge", "Ge", "Ge", "Ge", "Ge", "Ge", "Ge", "Ge", "Ge", "Ge", "Ge", "Ge", "Ge", "Ge", "Ge", "Ge", "Ge", "Ge", "Ge", "Ge", "Ge", "Ge", "Ge", "Ge", "Ge", "Au", "Be", "Au", "Be", "Au", "Au", "Au", "Au", "Au", "Au", "Be", "Be", "Be", "Be", "Be", "Be", "Be", "Be", "Au", "Au", "Au", "Au", "Au", "Au", "Be", "Be", "Au", "Au", "Be", "Be", "Be", "Be", "Au", "Au", "Be", "Be", "Au", "Au", "Au", "Au"], "cartesian_positions_angstrom": [[-5.332, 8.318, -17.456], [0.208, 1.561, -17.384], [-3.833, 4.477, -17.324], [-1.364, 5.432, -17.171], [0.98, 4.849, -16.694], [-2.853, 7.464, -16.669], [-3.938, 10.142, -16.397], [-0.038, 7.3, -16.283], [-6.051, 6.351, -15.726], [-1.574, 9.346, -15.739], [2.454, 6.627, -15.717], [-1.689, 3.529, -15.512], [0.694, 2.75, -15.329], [-3.206, 5.416, -14.966], [-4.232, 8.111, -14.883], [-0.132, 5.368, -14.524], [2.253, 4.475, -14.695], [-1.82, 7.328, -14.322], [-3.637, 11.067, -14.148], [0.548, 8.242, -14.156], [-5.333, 6.228, -13.396], [0.048, 4.197, -12.275], [-2.054, 2.946, -12.1], [-1.975, 8.313, -12.18], [-5.939, 8.359, -11.982], [-3.947, 9.802, -11.995], [-4.208, 4.356, -11.969], [0.028, 5.587, -10.138], [1.972, 7.089, -10.124], [-1.961, 7.04, -10.077], [3.992, 5.659, -10.054], [-6.048, 7.069, -9.91], [-4.014, 5.702, -9.913], [-1.997, 2.803, -8.062], [-0.002, 4.26, -8.058], [-1.998, 8.482, -8.057], [-4.01, 9.925, -8.032], [1.997, 2.861, -7.977], [-4.0, 4.214, -7.993], [-2.007, 7.095, -6.02], [-6.02, 7.095, -6.02], [2.007, 7.095, -6.02], [-4.013, 5.676, -6.02], [-8.027, 5.676, -6.02], [0.0, 5.676, -6.02], [-4.013, 4.257, -4.013], [-4.013, 9.932, -4.013], [0.0, 4.257, -4.013], [-2.007, 8.514, -4.013], [-6.02, 8.514, -4.013], [-2.007, 2.838, -4.013], [-2.007, 7.095, -2.007], [-6.02, 7.095, -2.007], [2.007, 7.095, -2.007], [-4.013, 5.676, -2.007], [-8.027, 5.676, -2.007], [0.0, 5.676, -2.007], [-4.013, 4.257, 0.0], [-4.013, 9.932, 0.0], [0.0, 4.257, 0.0], [-2.007, 8.514, 0.0], [-6.02, 8.514, 0.0], [-2.007, 2.838, 0.0], [-2.007, 7.095, 2.007], [-6.02, 7.095, 2.007], [2.007, 7.095, 2.007], [-4.013, 5.676, 2.007], [-8.027, 5.676, 2.007], [0.0, 5.676, 2.007], [-4.013, 4.257, 4.013], [-4.013, 9.932, 4.013], [0.0, 4.257, 4.013], [-2.007, 8.514, 4.013], [-6.02, 8.514, 4.013], [-2.007, 2.838, 4.013], [-2.007, 7.095, 6.02], [-6.02, 7.095, 6.02], [2.007, 7.095, 6.02], [-4.013, 5.676, 6.02], [-8.027, 5.676, 6.02], [0.0, 5.676, 6.02], [-0.027, 4.244, 8.007], [-4.03, 4.253, 8.034], [1.991, 2.865, 8.019], [-2.027, 2.82, 8.036], [-4.011, 9.954, 8.062], [-2.019, 8.504, 8.045], [-4.084, 5.765, 9.984], [1.963, 7.028, 10.011], [-0.022, 5.613, 10.028], [-6.073, 7.202, 10.07], [-2.009, 7.063, 10.048], [-8.014, 5.687, 10.103], [-4.064, 4.291, 11.972], [-2.08, 2.817, 11.968], [-0.077, 4.231, 12.086], [-4.015, 10.006, 12.206], [-6.021, 8.522, 12.207], [-2.034, 8.42, 12.13], [-4.888, 6.538, 13.309], [-0.564, 8.222, 14.061], [-0.678, 5.759, 13.944], [3.449, 5.666, 14.142], [-2.195, 1.836, 14.264], [-6.547, 4.517, 14.487], [0.75, 2.016, 14.648], [-3.35, 4.577, 14.598], [-2.466, 7.414, 15.3], [1.634, 4.754, 15.346], [-0.804, 3.722, 15.309], [-4.731, 6.206, 15.629], [-4.252, 9.667, 16.012], [0.022, 6.831, 16.025], [-5.102, 3.663, 16.224], [-1.069, 1.035, 16.263], [-2.527, 5.559, 16.828], [1.437, 2.909, 16.911], [-2.655, 3.01, 16.87], [-6.734, 5.872, 16.94], [-0.289, 4.849, 17.461], [-4.341, 7.708, 17.382], [2.699, 4.916, 18.08], [-1.326, 7.681, 18.007], [1.101, 6.741, 18.349], [-2.907, 9.525, 18.39], [-0.325, 2.037, 18.38], [-4.396, 4.834, 18.332], [-6.018, 6.884, 19.057], [-2.006, 4.0, 19.032], [0.906, 3.966, 19.49], [-3.163, 6.732, 19.375], [-4.673, 8.7, 20.085], [-0.602, 5.868, 20.119], [3.415, 5.755, 20.236], [-0.446, 8.564, 20.071], [-2.227, 2.012, 20.493], [-6.316, 4.867, 20.512], [0.728, 2.062, 21.046], [-3.244, 4.854, 20.981]]}}], "notes_on_the_results": {"notes": ["at hole barriers under 0.02 eV the Fermi level is inside r²SCAN's own valence band, whose holes may hold the barrier up", "the search could add or remove atoms at the chemical potentials given, as if from a reservoir, and the interface energy includes what that gained; had the two crystals been their only source, with pure elements left over, the same cells would give 0.93 J/m², or less if those elements reacted in turn"]}, "run_times": ["structure search with the learned potential PET-MAD, 2 runs (139 to 193 atoms): 921 to 1,175 s each on 16 vCPUs (AMD EPYC).", "r²SCAN relaxation in our DFT code, 2 runs (139 to 193 atoms): 227 to 295 s each on 16 vCPUs (AMD EPYC).", "r²SCAN single point in our DFT code (193 atoms): 272 s on 60 vCPUs (AMD EPYC).", "r²SCAN single point in our DFT code (139 atoms): 209 s on 16 vCPUs (AMD EPYC)."]}